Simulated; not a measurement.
{"formula": "Sc2IrZn", "space_group": "P4/mmm", "property": "electric field gradients and quadrupole couplings", "method": {"name": "r²SCAN", "program": "dft", "known_error": "In our tests on 74 crystals, 83 quadrupole couplings of various elements lay typically 10% from the measured ones, and within 25% four times in five, though small ones can be far off."}, "notes": ["Spin–orbit coupling is left out, which can move the gradients at and beside Ir. In our tests it moved some heavy elements' by next to nothing, and Bi's in Bi₂Se₃ by over half."], "caution": "Some of these results are doubtful; see the notes after them.", "structure": {"cell": {"a": 4.639, "c": 3.215}, "sites": [["Sc", "2e", 0, 0.5, 0.5], ["Ir", "1a", 0, 0, 0], ["Zn", "1c", 0.5, 0.5, 0]], "relaxed_in": "r²SCAN", "starting_structure": "a calculated one from the Open Quantum Materials Database"}, "values": {"sites": null}, "ground_state": {"method": "r²SCAN", "program": "dft", "energy_above_hull_meV_per_atom": 19, "magnetic_order": "none"}, "notes_on_the_results": {"notes": ["The gradients are for atoms at rest. Vzz is the tensor's principal value of largest size, in 10²¹ V/m², and η its asymmetry. C_Q is the size of eQVzz/h, for ¹⁹¹Ir, which has spin 3/2 and Q = +816 mb (Stone, IAEA, INDC(NDS)-0833, 2021). None is given as a value, since a gradient at Ir didn't settle.", "The gradient at Ir didn't settle, since its Vzz of about +0.19 changes by 0.06 on a coarser mesh of k-points.", "Vzz at other sites: Sc +2.66 (with η = 0.92, so of unsure sign), Zn −1.72.", "At another element's site that isn't called unsure, a coarser mesh of k-points may change the gradient by up to a quarter, or by 0.04 × 10²¹ V/m² where it is small.", "The remaining notes are on the crystal's structure and ground state.", "Another structure of this formula, one from the Materials Project in space group Fm-3m, lies 13 meV per atom below the crystal."]}, "run_times": {"this_property": ["r²SCAN single point with electric field gradients (4 atoms, 13,872 k-points, 800 eV cutoff): 62 s on 16 vCPUs (Intel Xeon).", "r²SCAN single point with electric field gradients (4 atoms, 5,508 k-points, 800 eV cutoff): 1.7 min on 4 vCPUs (Intel Xeon).", "Together these used 23 vCPU-minutes."]}}